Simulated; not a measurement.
{"subject": "Diffusion of one Mg adatom on bare Si(100), with buckled dimers (p(2×2))", "series": ["Adatoms on bare Si(100), with buckled dimers (p(2×2)), in which the adatom changes", "Mg adatoms on bare faces of compounds and semiconductors, in which the substrate changes"], "substrate": "The cell has H₁₆Si₅₆ and one adatom, in 10.87 × 10.87 Å at 90°, and is 24.7 Å high. The slab was cut from the bulk crystal, with 7 atomic layers and an H-capped back. The lowest 2 layers and their H are held. Its lattice constants are r²SCAN+rVV10's. The p(2×2) buckling stands in for the real face's closely related c(4×2). The clean slab was relaxed in each semilocal method, also from one random shake, which found nothing lower by over 0.02 eV.", "method": {"r²SCAN+rVV10": "Plane-wave PAW in the DFT code, with a cutoff of 510 eV (the middle of a smooth one), 2 × 2 k-points shifted off Γ, Gaussian smearing of 0.01 eV extrapolated to zero, and a dipole correction. Spin is collinear, with a free moment. Each site and saddle is converged to 0.03 eV/Å on DFT's own forces, and each saddle's DFT curvature along its path is negative or nearly zero, unless a doubt says otherwise. Forces had an SCF tolerance of 1e-6 eV an atom, which is looser than the default. Each energy had the default, and the program's search for lower electronic states.", "rev-vdW-DF2": "Converged in the same way in the same cell, with a cutoff of 510 eV. r²SCAN+rVV10's points didn't give its barriers, so it had a search of its own, from those paths.", "PBEsol": "Converged in the same way in the same cell, with a cutoff of 510 eV. r²SCAN+rVV10's points didn't give its barriers, so it had a search of its own, from those paths.", "HSE06+D3(BJ)": "Single points on r²SCAN+rVV10's structures, at 510 eV, with the search for lower electronic states. D3 has its published weights, under which its coefficients can jump along a path, so the barriers are HSE06's without it. Only each route's highest saddle was repeated.", "search": "The learned potential PET-MAD-S v1.6.0, corrected to this case's 610 r²SCAN+rVV10 points, proposed the structures. From 17 unlike places it found 22 sites and traced 198 paths between sites. Exchange with the surface's atoms isn't covered. Every energy here is DFT's, but which sites a saddle joins, and the stability of each point in other directions, rest on that corrected potential. Routes that stop at a minimum beneath the surface weren't sought.", "left_out": "The energies have no zero-point or thermal part, and no spin–orbit coupling. The cell is neutral, and the surface has no defects but those named."}, "known_errors": ["Against 87 measured barriers on flat faces, mostly of metals, r²SCAN+rVV10's median error is 26% (0.08 eV), more often too high than too low, which misses our mark of 20%. Between cases that share an adatom or a substrate and differ by over 0.1 eV, it has the right order in 169 of 186 pairs, with a mean error of 47% of the mean difference. The measurements have errors too, and those of different laboratories sometimes differ severalfold. Only 9 of them aren't on metals (Ge(001), Si(001), TiO2(110), graphene), and there the median error is 31% (0.09 eV), or 26% in PBEsol.", "Against 26 measured adsorption energies of metal atoms, nearly all on metals, r²SCAN+rVV10's median error is 26% (0.53 eV; always guessing the measured median gives 15%), and it binds too strongly in 21. That misses our mark of 10%.", "A harder search from other starts, begun on another potential, was made for 19 random cases of this sort (4 slower ones, on the less symmetric faces above all, had not ended, and may do worse). It changed 1 of 18 barriers by over 0.03 eV (+0.12 eV), and 3 more had a value in only one of the searches. Rearranged structures are only met by chance, and it met one over 0.1 eV below the usual search's lowest in 4 of those cases. In one its lowest site was 0.1 eV (3%) lower.", "Thicker or wider slabs of this sort weren't tried with an adatom."], "meanings": "An adsorption energy is from the clean slab and the free atom, and is negative where the atom binds. A barrier for hopping is the highest saddle on the lowest route that was found from the adatom's lowest site to a copy of it, less that site's energy. A structure counts as rearranged, and not as a site, if an atom of the slab has left its place, or if the adatom lies over 2 Å below where it would touch the slab from above (by covalent radii).", "doubts": ["Some of these results are doubtful; see the notes after them."], "energies_eV": {"adsorption energy": {"r²SCAN+rVV10": -2.225, "rev-vdW-DF2": -1.691, "PBEsol": -1.857}}, "not_found": ["r²SCAN+rVV10 has no barrier for hopping in any other direction, as it didn't converge on a saddle at the top of the path."], "agreement_between_methods": ["The barrier for hopping spans 0.047 eV among these 4 methods, or 20% of their mean size.", "The adsorption energy spans 0.534 eV among these 4 methods, or 27% of their mean size.", "They agree on the sign of each energy that more than one of them gives."], "rates_per_second": {"about": "At 25, 100, 250 and 400 °C, for crossing one copy of that saddle from the site that its barrier counts from, by transition-state theory with no tunnelling or recrossing. The prefactors haven't been checked against measurements, and an error of 0.1 eV in a barrier changes a rate 49-fold at 25 °C and 5.6-fold at 400 °C.", "hopping, in the easiest direction": {"prefactor": "6.2e12, 7.8e12, 1.1e13, 1.4e13 (assumed to be kT/h, so these rates may be tenfold off or more)", "r²SCAN+rVV10": "1.2e9, 8.6e9, 8.5e10, 3.2e11", "rev-vdW-DF2": "2.0e8, 2.0e9, 3.0e10, 1.4e11", "PBEsol": "6.1e8, 4.9e9, 5.7e10, 2.4e11", "fastest_over_slowest": "6.2, 4.3, 2.8, 2.2"}, "hopping, in any other direction": {"prefactor": "6.2e12, 7.8e12, 1.1e13, 1.4e13 (assumed to be kT/h, so these rates may be tenfold off or more)", "rev-vdW-DF2": "6.0e6, 1.2e8, 4.1e9, 3.0e10", "PBEsol": "5.0e8, 4.2e9, 5.1e10, 2.2e11", "fastest_over_slowest": "85, 35, 13, 7.1"}}, "sites_and_saddles_in_r²SCAN+rVV10": {"lowest site": {"nearest_neighbours_A": "1 Si at 2.62, 1 Si at 2.63", "height_over_the_clean_slab's_outermost_atom_A": 0.76, "most_displaced_atom_of_the_slab": "Si, by 0.84 Å", "adatom's_Bader_charge_e": 1.39, "adatom's_Hirshfeld_moment_muB": 0.0, "highest_filled_and_lowest_empty_level_at_the_sampled_k_points_from_the_vacuum_eV": {"r²SCAN+rVV10": [-4.66, -3.88]}, "atoms_around_the_adatom_A": "Mg 0.00 0.00 0.00; Si -1.89 1.56 -0.92; Si 1.57 -1.89 -0.92; Si -0.25 2.62 -2.27; Si 2.65 -0.26 -2.27; Si -2.92 -0.08 -2.28; Si -0.06 -2.93 -2.28; Si 1.20 1.18 -3.49; Si -1.55 -1.57 -3.53"}, "saddle of the hop in the easiest direction": {"nearest_neighbours_A": "2 Si at 2.57, 1 Si at 2.98", "height_over_the_clean_slab's_outermost_atom_A": 1.36, "most_displaced_atom_of_the_slab": "Si, by 0.67 Å", "adatom's_Bader_charge_e": 1.25, "adatom's_Hirshfeld_moment_muB": 0.0, "highest_filled_and_lowest_empty_level_at_the_sampled_k_points_from_the_vacuum_eV": {"r²SCAN+rVV10": [-4.3, -3.76]}, "adatom's_rough_share_of_the_motion_along_the_path": 0.0, "atoms_around_the_adatom_A": "Mg 0.00 0.00 0.00; Si 0.77 1.88 -1.57; Si -1.89 -0.75 -1.58; Si -0.19 0.20 -2.97; Si -0.91 3.60 -1.70; Si -3.62 0.91 -1.70"}, "other site 1": {"energy_over_the_lowest_site_eV": 0.178, "nearest_neighbours_A": "2 Si at 2.58, 1 Si at 2.97", "height_over_the_clean_slab's_outermost_atom_A": 1.34, "most_displaced_atom_of_the_slab": "Si, by 0.85 Å", "adatom's_Bader_charge_e": 1.26, "adatom's_Hirshfeld_moment_muB": 0.0, "highest_filled_and_lowest_empty_level_at_the_sampled_k_points_from_the_vacuum_eV": {"r²SCAN+rVV10": [-4.42, -3.74]}, "atoms_around_the_adatom_A": "Mg 0.00 0.00 0.00; Si 0.70 1.94 -1.55; Si -1.94 -0.71 -1.55; Si -0.24 0.24 -2.95; Si -3.67 0.96 -1.67; Si -0.95 3.68 -1.67"}, "other site 2": {"energy_over_the_lowest_site_eV": 0.454, "nearest_neighbours_A": "2 Si at 2.67, 1 Si at 2.80, 1 Si at 2.81", "height_over_the_clean_slab's_outermost_atom_A": 1.25, "most_displaced_atom_of_the_slab": "Si, by 0.66 Å", "adatom's_Bader_charge_e": 1.37, "adatom's_Hirshfeld_moment_muB": 0.0, "highest_filled_and_lowest_empty_level_at_the_sampled_k_points_from_the_vacuum_eV": {"r²SCAN+rVV10": [-4.65, -3.97]}, "atoms_around_the_adatom_A": "Mg 0.00 0.00 0.00; Si 2.22 0.45 -1.40; Si -2.23 -0.44 -1.41; Si -0.56 -2.12 -1.74; Si 0.56 2.13 -1.74; Si 1.32 -1.23 -2.81; Si -1.32 1.24 -2.81"}}, "in_the_other_searches": {"rev-vdW-DF2": {"lowest site": {"nearest_neighbours_A": "1 Si at 2.63, 1 Si at 2.72", "size_of_the_adatom's_moment_muB": 0.0}, "saddle of the easiest hop": {"nearest_neighbours_A": "1 Si at 2.61, 1 Si at 2.97", "size_of_the_adatom's_moment_muB": 0.0}}, "PBEsol": {"lowest site": {"nearest_neighbours_A": "1 Si at 2.59, 1 Si at 2.67", "size_of_the_adatom's_moment_muB": 0.0}, "saddle of the easiest hop": {"nearest_neighbours_A": "1 Si at 2.62, 1 Si at 2.81, 1 Si at 2.95", "size_of_the_adatom's_moment_muB": 0.0}}}, "clean_surface": {"band_edges_on_a_Γ_centred_2x2_mesh_from_the_vacuum_eV": {"r²SCAN+rVV10": [-5.36, -4.98]}, "the_same_at_the_k_points_of_the_adatom's_runs,_which_can_miss_the_edges": {"r²SCAN+rVV10": [-5.35, -4.9]}}, "free_atom": {"moment_muB": {"r²SCAN+rVV10": 0.0, "rev-vdW-DF2": 0.0, "PBEsol": 0.0}}, "notes_on_the_results": {"doubts": ["The search in r²SCAN+rVV10, rev-vdW-DF2 and PBEsol ended with a site or path that DFT hadn't converged and that might change a barrier.", "In r²SCAN+rVV10 the routes are those of an earlier round of the search. The last round's corrected potential lost one of them, or put its site or top at a point that DFT hadn't converged, within 0.1 eV.", "At the saddle of the hop in the easiest direction an atom far from the adatom has moved by 0.7 Å, so its energy probably depends on the cell's size.", "At the other site 1 an atom far from the adatom has moved by 0.9 Å, so its energy probably depends on the cell's size.", "For the other site 2, the program warned in r²SCAN+rVV10 of cancelled moments.", "For the lowest site, saddle of the hop in the easiest direction and clean slab, the program warned in HSE06+D3(BJ) that D3's coefficients switch near this geometry, which affects the adsorption energy."]}, "run_times": ["r²SCAN+rVV10 relaxation of a clean slab (72 atoms): 61 s on 16 vCPUs (AMD EPYC).", "search for sites and paths on the learned potential PET-MAD-S v1.6.0 (73 atoms): 175 s on 8 vCPUs (Intel Xeon).", "r²SCAN+rVV10 single points that steer the search in the DFT code, 72 runs (73 atoms): 34 to 411 s each on 16 vCPUs (AMD EPYC, AMD EPYC 9755, Intel Xeon, Intel Xeon 6975P-C, Intel Xeon Platinum 8259CL).", "search for sites and paths on the learned potential PET-MAD-S v1.6.0, corrected to the DFT points so far (73 atoms): 1,490 s on 8 vCPUs (AMD EPYC).", "search for sites and paths on the learned potential PET-MAD-S v1.6.0, corrected to the DFT points so far, 43 runs (73 atoms): 820 to 8,658 s each on 16 vCPUs (AMD EPYC, Intel Xeon).", "r²SCAN+rVV10 points that settle a minimum, and its search for lower states, in the DFT code, 5 runs (73 atoms): 414 to 959 s each on 16 vCPUs (AMD EPYC, Intel Xeon).", "r²SCAN+rVV10 points that settle a saddle, and its search for lower states, in the DFT code, 46 runs (73 atoms): 128 to 2,046 s each on 16 vCPUs (AMD EPYC, AMD EPYC 9755, Intel Xeon, Intel Xeon 6975P-C, Intel Xeon Platinum 8488C).", "r²SCAN+rVV10 single points that steer the search in the DFT code, 4 runs (73 atoms): 11 to 16 s each on one H100.", "r²SCAN+rVV10 points that settle a saddle, and its search for lower states, in the DFT code, 11 runs (73 atoms): 39 to 243 s each on one H100.", "r²SCAN+rVV10 single point of a clean slab, with the search for lower states, in the DFT code (72 atoms): 67 s on 16 vCPUs (AMD EPYC).", "r²SCAN+rVV10 states of a free atom in the DFT code (1 atoms): 47 s on 8 vCPUs (AMD EPYC).", "r²SCAN+rVV10 single point of a clean slab, for its band edges, in the DFT code (72 atoms): 7 s on one H100.", "rev-vdW-DF2 relaxation of a clean slab, 2 runs (72 atoms): 26 to 85 s each on 16 vCPUs (AMD EPYC).", "rev-vdW-DF2 single point of a clean slab, with the search for lower states, in the DFT code (72 atoms): 47 s on 16 vCPUs (AMD EPYC).", "rev-vdW-DF2 states of a free atom in the DFT code (1 atoms): 17 s on 8 vCPUs (AMD EPYC).", "rev-vdW-DF2 points that settle a saddle, and its search for lower states, in the DFT code, 33 runs (73 atoms): 26 to 123 s each on one H100.", "rev-vdW-DF2 points that settle a minimum, and its search for lower states, in the DFT code, 5 runs (73 atoms): 34 to 46 s each on one H100.", "rev-vdW-DF2 single points that steer the search in the DFT code, 65 runs (73 atoms): 10 to 27 s each on one H100.", "PBEsol relaxation of a clean slab, 2 runs (72 atoms): 13 to 61 s each on 16 vCPUs (AMD EPYC).", "PBEsol single point of a clean slab, with the search for lower states, in the DFT code (72 atoms): 36 s on 16 vCPUs (AMD EPYC).", "PBEsol states of a free atom in the DFT code (1 atoms): 8 s on 8 vCPUs (AMD EPYC).", "PBEsol points that settle a saddle, and its search for lower states, in the DFT code, 35 runs (73 atoms): 29 to 120 s each on one H100.", "PBEsol points that settle a minimum, and its search for lower states, in the DFT code, 11 runs (73 atoms): 33 to 69 s each on one H100.", "PBEsol single points that steer the search in the DFT code, 72 runs (73 atoms): 9 to 18 s each on one H100.", "HSE06+D3(BJ) single point of a clean slab, with the search for lower states, in the DFT code (72 atoms): 26 s on one H100.", "HSE06+D3(BJ) states of a free atom in the DFT code (1 atoms): 50 s on 8 vCPUs (AMD EPYC 9755).", "HSE06+D3(BJ) single point of a clean slab, for its band edges, in the DFT code (72 atoms): 10 s on one H100.", "HSE06+D3(BJ) single points, with the search for lower states, in the DFT code (73 atoms): 65 s on one H100.", "r²SCAN+rVV10 points that settle a minimum, and its search for lower states, in the DFT code (73 atoms): 47 s on one H100."]}